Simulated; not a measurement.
{"formula": "Y3Cu2B2N3", "space_group": "I4/mmm", "property": "relaxed structure and formation energy", "method": {"name": "r²SCAN", "program": "dft", "known_error": "On compounds other than oxides and halides in our tests, it missed measured formation enthalpies by 0.06 eV per atom and volumes by 1.6% on average. Its competing phases and elements may have used any of our builds. Put on one zero, their energies agreed within 0.13 meV per atom in nine of ten, but about one magnetic run in fifty ended in another state."}, "notes": ["A learned potential took the relaxation's first steps, and DFT finished it. No distortion of lower symmetry was looked for, except any that an order of spins or orbitals brings, so the crystal may be unstable against one.", "The hull is built from a list of measured and predicted phases of these elements, in the same method. Most of those were relaxed by a learned potential and then loosely by DFT, which in a few left the potential's cell as it was.", "In our tests the cohesive energies of 22 transition metals missed by 0.4 eV per atom on average, and a compound carries its elements' errors in proportion.", "The states at the Fermi level are averaged over about 0.1 eV.", "A label such as Y1 counts that element's sites, in the structure's order.", "Our list of phases has no other structure of this formula, so none was compared."], "structure": {"cell": {"a": 3.481, "c": 20.418}, "sites": [["Y", "2a", 0, 0, 0], ["Y", "4e", 0, 0, 0.3786], ["Cu", "4d", 0, 0.5, 0.25], ["B", "4e", 0, 0, 0.1847], ["N", "2b", 0, 0, 0.5], ["N", "4e", 0, 0, 0.1141]], "relaxed_in": "r²SCAN", "before_relaxation": {"source": "a calculated one from the Alexandria database", "space_group": "I4/mmm", "cell": {"a": 3.503, "c": 20.496}, "sites": [["Y", "2a", 0, 0, 0], ["Y", "4e", 0, 0, 0.3786], ["Cu", "4d", 0, 0.5, 0.25], ["B", "4e", 0, 0, 0.1846], ["N", "2b", 0, 0, 0.5], ["N", "4e", 0, 0, 0.1142]]}}, "values": {"formation_energy_eV_per_atom": -1.21, "energy_above_hull_meV_per_atom": 51, "cohesive_energy_eV_per_atom": 5.9, "band_gap_eV": 0.0, "states_at_fermi_level_per_eV_per_atom": 0.25, "unenhanced_sommerfeld_coefficient_mJ_per_K2_per_mol_of_atoms": 0.6, "density_g_per_cm3": 6.14, "volume_Å3_per_atom": 12.37, "magnetic_order": "none", "dimensions_of_bonding": 3, "is_polar": false, "nearest_neighbours_Å": {"B–N": 1.44, "Cu–B": 2.19, "Y–N": 2.33}, "neighbours": {"Y1": "6 N (2 at 2.33 and 4 at 2.46 Å) and 12 Y (4 at 3.48 and 8 at 3.49 Å) [YN₆ octahedron]", "Y2": "5 N (4 at 2.47 and 1 at 2.48 Å), 4 B at 2.78 Å, 4 Cu at 3.15 Å and 8 Y (4 at 3.48 and 4 at 3.49 Å)", "Cu": "4 B at 2.19 Å, 4 Cu at 2.46 Å and 4 Y at 3.15 Å [CuB₄ tetrahedron, angles 105 to 112°]", "B": "1 N at 1.44 Å, 4 Cu at 2.19 Å and 4 Y at 2.78 Å", "N1": "6 Y (4 at 2.46 and 2 at 2.48 Å)", "N2": "1 B at 1.44 Å and 5 Y (1 at 2.33 and 4 at 2.47 Å)"}, "lowest_mixture_of_other_formulas": [{"formula": "YN", "space_group": "Fm-3m", "share_of_atoms": 0.52, "formation_energy_eV_per_atom": -1.959, "structure_is_from": "the Materials Project"}, {"formula": "YB4", "space_group": "P4/mbm", "share_of_atoms": 0.2, "formation_energy_eV_per_atom": -0.66, "structure_is_from": "the Materials Project"}, {"formula": "Cu", "share_of_atoms": 0.2}, {"formula": "BN", "space_group": "P6_3/mmc", "share_of_atoms": 0.08, "formation_energy_eV_per_atom": -1.379, "structure_is_from": "the Materials Project"}], "energy_above_that_mixture_meV_per_atom": 51}, "notes_on_the_results": {"notes": ["Through its 6 N, Y1 shares edges with 12 Y, and corners with 4 Y (Y–N–Y 180°). Through its 5 N, Y2 shares edges with 8 Y, and corners with 5 Y (Y–N–Y 173 to 180°). That count leaves out Cu and B.", "The formation energy is relative to hcp Y (ferromagnetic in r²SCAN, unlike the real metal; the moments lower that metal by about 40 meV per Y atom), fcc Cu, α-rhombohedral B and N₂ molecules.", "No lower state came from starting with parallel or opposed spins.", "Its electrons could fill whole bands, but these overlap the next by at least 1.81 eV."]}, "run_times": {"relaxation_and_ground_state": ["The learned potential PET-MAD, first guess at the structure, which DFT may not use (10 atoms): 13 s on 4 vCPUs (AMD EPYC).", "r²SCAN single point, 9 runs: from 6 s (10 atoms, 256 k-points, light settings) to 25 s (20 atoms, 128 k-points, spin-polarised, light settings) on 4 vCPUs (AMD EPYC), summing to 1.9 min.", "r²SCAN single point, 2 runs (20 atoms, spin-polarised, light settings): 12 s (128 k-points) and 17 s (196 k-points) on 16 vCPUs (AMD EPYC).", "r²SCAN relaxation (10 atoms, 324 k-points, 4 steps): 13 s on 4 vCPUs (AMD EPYC).", "r²SCAN relaxation (10 atoms, 800 k-points, 6 steps): 12 s on 16 vCPUs (AMD EPYC).", "r²SCAN single point with band energies (10 atoms, 400 k-points, bands at 198 k-points): 8 s on 16 vCPUs (AMD EPYC).", "Together these used 22 vCPU-minutes."]}}